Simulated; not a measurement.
{"formula": "CrFe4Al3", "space_group": "P4/mmm", "property": "magnetocrystalline anisotropy and orbital moments", "method": {"name": "r²SCAN with spin–orbit coupling, in the projected form, by second variation, summed by tetrahedra", "program": "dft", "known_error": "On 20 ferromagnetic metals in our tests, given their measured structures and orders, it had the measured easy direction for 16 and the anisotropy constant within a factor of two for 10, but another order can reverse its sign. r²SCAN has no unique form for spins that can tilt. On 60 random magnets with small cells, in the DFT code but with smearing, older PAW data and coarser k-meshes, the spin–orbit part in its multicollinear form, which we trust less, differed from the projected form's by a median of 21%, and had the other sign for 6. In the projected form, second variation came within 10% of self-consistent runs for 56 of the 58 of those that had both."}, "notes": ["The anisotropy is for 0 K, and includes the dipolar energy. We haven't tested the orbital moments against measurements.", "The remaining notes are on the crystal's structure and ground state.", "r²SCAN puts the magnetic metals Cr, Fe and Co too low in energy beside many of their compounds, so one that has been made can seem unstable, most of all where that element is among its competing phases.", "r²SCAN can give a metal moments that are too large, or that the real one lacks, and can choose the wrong order."], "structure": {"cell": {"a": 2.935, "c": 11.323}, "sites": [["Cr", "1a", 0, 0, 0], ["Fe", "2h", 0.5, 0.5, 0.1168], ["Fe", "2h", 0.5, 0.5, 0.374], ["Al", "1b", 0, 0, 0.5], ["Al", "2g", 0, 0, 0.2498]], "relaxed_in": "r²SCAN", "starting_structure": "a calculated one from the Alexandria database"}, "values": {"anisotropy_constant_MJ_per_m3": 1.08, "anisotropy_energy_meV_per_magnetic_atom": 0.16, "easy_axis": "c", "direction_is_clear_of_the_k_point_error": true, "orbital_moments_μB": {"spins along c": {"Fe1": 0.049, "Fe2": 0.058}, "spins along a": {"Fe1": 0.049, "Fe2": 0.054}}}, "ground_state": {"method": "r²SCAN", "program": "dft", "energy_above_hull_meV_per_atom": 160, "magnetic_order": "antiferromagnetic"}, "notes_on_the_results": {"notes": ["In the calculated order, spins are parallel out to 2.91 Å, and opposed in all of the Fe1–Fe1 pairs at 2.93 Å and in all of the Fe2–Fe2 pairs at 2.93 Å. An element's sites are numbered as they come in the structure. The real crystal's pattern can be another.", "Spin–orbit coupling is added to the collinear state by second variation. In r²SCAN the spin moments within atomic spheres are Fe1 ±2.47, Fe2 ±2.07 μB.", "The easy axis is c. Spins at right angles to it, along a, cost 0.165 meV per magnetic atom more, so K = 1.08 MJ/m³, to within about 0.05 from the k-points and how they are summed.", "In meV per magnetic atom, the energy along a less that along c is made of +0.137 from spin–orbit coupling in second variation with smearing, −0.014 from removing the smearing and +0.041 from the dipolar fields between the atoms (without a sample's shape). Half the change in each element's spin–orbit energy is Cr +0.029, Fe +0.102, Al +0.003. That splits what two elements cause together equally between them, and would add up to the first part if second order were exact.", "Orbital moments are means over a site's atoms, projected on orthogonalised (Löwdin) atomic orbitals, in second variation, and positive where parallel to the atom's spin.", "The dipolar part is summed over the spin density of the run without spin–orbit coupling. It leaves out each atom's field on itself, taking an atom to be all the points that lie nearest to it. With touching spheres as the atoms, it would be +0.037 meV per magnetic atom, in place of +0.041.", "In its projected form, r²SCAN sees the spin density only along the direction that is being tested, so a tilt of the spins away from that direction has no exchange field.", "The finest k-mesh has 1,600 points. The directions' energies are summed on it by tetrahedra, which have no smearing but converge more slowly with the k-mesh. The density, the spin and orbital moments and the elements' shares have a Gaussian smearing of 0.1 eV. The PAW data and the cutoff, of 561 eV, are the defaults of the DFT code."]}, "run_times": {"this_property": ["r²SCAN single point (16 atoms, 200 k-points, spin-polarised): 43 s on 4 vCPUs (Intel Xeon).", "NumPy and SciPy, dipolar sum over the spin density: 15 s on 4 vCPUs (Intel Xeon).", "r²SCAN single point with force-theorem magnetic anisotropy, continued from the converged state (16 atoms, 200 k-points, 1,600-point k-mesh for the non-self-consistent bands, spin-polarised): 5.7 min on 4 vCPUs (Intel Xeon).", "Together these used 27 vCPU-minutes."]}}